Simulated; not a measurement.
{"formula": "Ag5SiO4", "space_group": "Pnnm", "property": "effective masses", "method": {"name": "r²SCAN without spin–orbit coupling or phonons, as the bare bands' conductivity masses, averaged over each edge's carriers at 300 K", "program": "The DFT code and BoltzTraP2 26.3.1"}, "notes": ["A carrier's mass is the harmonic mean over directions.", "The distance to the next band is the least at one k-point, among the states within 0.1 eV of the edge.", "Coordinates of k are in the reciprocal axes of the conventional cell.", "The remaining notes are on the crystal's structure and ground state.", "r²SCAN puts Cu's and Ag's filled d levels too high, so such a compound's gap is typically 0.8 to 1.5 eV too narrow, and can close."], "caution": "Some of these results are doubtful; see the notes after them.", "values": {"electron_mass_mₑ": 0.64, "electron_masses_by_direction_mₑ": {"along c": 0.57, "along a": 0.62, "along b": 0.75}, "electron_density_of_states_mass_mₑ": 1.2, "effective_density_of_conduction_states_at_300_K_per_cm3": 3.2e+19, "conduction_bottom_at": "zone-boundary point k = (0.5, 0.5, 0)", "distance_to_the_next_conduction_band_eV": 0.0, "hole_mass_mₑ": 1.9, "hole_masses_by_direction_mₑ": {"along c": 1.5, "along b": 1.9, "along a": 2.6}, "hole_density_of_states_mass_mₑ": 1.8, "effective_density_of_valence_states_at_300_K_per_cm3": 5.9e+19, "valence_top_at": "Γ", "distance_to_the_next_valence_band_eV": 0.05}, "structure": {"cell": {"a": 8.962, "b": 10.036, "c": 6.3}, "sites": [["Ag", "4g", 0.2068, 0.09, 0], ["Ag", "8h", 0.0658, 0.879, 0.2207], ["Ag", "8h", 0.1085, 0.3788, 0.264], ["Si", "4g", 0.2383, 0.6193, 0], ["O", "4g", 0.2638, 0.4562, 0], ["O", "4g", 0.3995, 0.6983, 0], ["O", "8h", 0.1465, 0.6581, 0.2168]], "relaxed_in": "r²SCAN", "starting_structure": "a calculated one from the Materials Project"}, "ground_state": {"method": "r²SCAN", "program": "dft", "energy_above_hull_meV_per_atom": 8, "magnetic_order": "none"}, "notes_on_the_results": {"notes": ["Two bands meet at the conduction bottom, to within 5 meV.", "HSE06 puts the valence top near k = (0, 0, 0.35), so the holes' masses may differ from these.", "The gap of these bands, 0.84 eV, is well under HSE06's with spin–orbit coupling, 1.52, so their edges may be other states than the real ones, or have other shapes."], "on_the_method": {"known_error": "These bands' gap is far from HSE06's, which our tests don't cover, and a light band's mass can then be off by a factor of two or more."}}, "run_times": {"this_property": ["r²SCAN single point with band energies, 6 runs (40 atoms, 54 k-points): from 27 s (bands at 24 k-points) to 1.7 min (bands at 320 k-points) on 16 vCPUs (AMD EPYC), summing to 7.3 min.", "BoltzTraP2, band interpolation and Boltzmann transport (40 atoms, 9 bands, 571 irreducible k-points): 12 s on 4 vCPUs (AMD EPYC).", "Together these used 2.0 vCPU-hours."]}}